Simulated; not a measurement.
{"material": "amorphous Sb₂₁In₂₀Ge₆Se₅₃", "family": "selector and phase-change alloys", "design": {"base": "Se", "second": "Ge", "second_percent": 6, "third": "Sb", "third_percent": 21, "fourth": "In", "fourth_percent": 20}, "nominal_atomic_percent": {"Ge": 6.0, "In": 20.0, "Sb": 21.0, "Se": 53.0}, "method": "One cell of this glass, which learned potentials quenched from the melt and DFT then relaxed. One cell's values scatter about the glass's. The melts were cooled under a load, which was chosen to bring six trial glasses near their measured densities. So fast a quench leaves more disorder than a real glass has, and the composition may really crystallise or unmix. VASP then calculated the cells in r²SCAN+rVV10 at one k-point, without spin. A cell counts as relaxed if no force is over 0.15 eV/Å. A learned potential proposes how the ions follow a strain or a field, and directions in which it slides are pinned. That can leave one cell's modulus a fifth too high. The moduli are Voigt's averages, an upper bound. Neighbours are counted within 0.4 Å of the sum of their covalent radii but not across four-membered rings, and their means are over the atoms. The mean bond length averages each kind of bond's median. The formation energy is from the elements' crystals and molecules, whose runs had their own cutoff and k-meshes, with no correction. The electrons' responses are plain r²SCAN's. The spectrum is of independent electrons on a finer mesh, with the empty bands raised by HSE06's shift. Tauc's line is fitted where α is 100,000 to 400,000 per cm. The index is at 1550 nm, from that spectrum alone. The index leaves out the defects' absorption, below the Tauc gap or under 0.25 eV in r²SCAN. A nearly gapless cell's index can be a fifth from the others'.", "check_against_measurements": {"summary": "Against measurements on chalcogenide films and glasses, this method's mean error, and its root-mean-square error in a change, were: density 3% low and 4% (32 cases, and 1 with no value); Young's modulus 14% low and 20% (32 cases); index 7% high and 11% (18 cases); dielectric constant κ 4% high and 24% (8 cases, and 2 with no value); Tauc gap 22% low and 29% (27 cases). Over amorphous materials of all sorts, they were 1% high and 2% for 50 bond lengths, and 1% high and 13% for 53 coordination numbers. Between like materials the Tauc gap did no better than predicting no change. There were too few cases to judge dielectric constant κ. No formation energy or thermal conductivity was compared.", "properties": {"density": {"bar": "met", "least_change_taken_as_resolved": "10%"}, "Young's modulus": {"bar": "missed, with an error in a change of 20%, against a bar of 13% and 44% for predicting no change", "least_change_taken_as_resolved": "22%"}, "refractive index": {"bar": "missed, with an error in a change of 11%, against a bar of 3.5% and 22% for predicting no change", "least_change_taken_as_resolved": "13%"}, "mean bond length": {"bar": "missed, with an error in a change of 2.7% among films, against a bar of 2% and 22% for predicting no change", "least_change_taken_as_resolved": "4%"}, "mean coordination number": {"bar": "missed, with an error in a change of 13% (15% among films), against a bar of 10% and 69% for predicting no change", "least_change_taken_as_resolved": "17%"}}, "failed": {"Tauc gap, between like materials": "an error in a change of 29%, against a bar of 9% and 24% for predicting no change"}}, "atoms_in_the_cell": {"Ge": 6, "In": 20, "Sb": 20, "Se": 52}, "density_g_per_cm3": 5.436, "youngs_modulus_gpa": 28.262, "mean_coordination": 3.245, "mean_bond_length_angstrom": 2.695, "formation_energy_ev_per_atom": -0.354, "static_dielectric_constant": 27.406, "refractive_index": 3.337, "tauc_gap_ev": 1.129, "bulk_modulus_gpa": 23.781, "shear_modulus_gpa": 10.854, "electronic_dielectric_constant": 10.362, "hse06_gap_between_levels_at_gamma_ev": 1.298, "failures": [], "structure_from_the_learned_potential": {"cubic_cell_side_angstrom": 14.033, "positions_angstrom": {"Ge": [[11.099, 12.803, 7.146], [5.892, 8.607, 13.856], [1.115, 4.653, 6.769], [4.94, 7.292, 10.426], [6.961, 12.402, 1.333], [12.537, 5.581, 9.845]], "In": [[11.257, 3.475, 0.676], [13.479, 5.724, 3.266], [8.436, 9.144, 3.889], [2.471, 3.84, 10.158], [3.112, 10.418, 12.16], [7.092, 4.586, 10.023], [2.824, 7.392, 2.028], [1.997, 7.324, 9.244], [12.189, 8.978, 8.143], [12.519, 8.85, 1.688], [10.274, 5.53, 6.388], [3.349, 13.965, 11.3], [5.664, 0.678, 0.884], [1.116, 8.545, 5.371], [11.918, 1.55, 4.94], [4.569, 10.342, 4.582], [8.98, 7.834, 9.026], [0.739, 4.609, 13.759], [8.017, 1.708, 11.83], [9.373, 11.929, 10.193]], "Sb": [[5.961, 0.573, 4.736], [6.293, 4.949, 13.776], [10.376, 13.47, 13.322], [13.493, 1.802, 11.518], [6.7, 3.106, 1.949], [10.741, 11.883, 4.694], [7.626, 10.996, 6.725], [9.704, 2.138, 8.354], [0.027, 12.324, 12.764], [3.279, 13.873, 3.911], [9.23, 9.857, 13.576], [2.411, 2.195, 5.339], [9.002, 3.493, 3.628], [1.633, 0.908, 7.834], [1.986, 11.057, 8.653], [4.099, 3.91, 2.957], [9.589, 11.847, 1.55], [5.724, 13.138, 7.271], [7.174, 7.092, 1.628], [13.55, 12.104, 3.915]], "Se": [[5.347, 1.554, 12.496], [12.423, 0.707, 7.368], [12.259, 4.182, 5.333], [10.106, 5.281, 2.137], [5.475, 10.936, 0.155], [13.876, 10.415, 6.727], [8.433, 4.429, 12.293], [6.649, 6.637, 8.555], [0.357, 7.162, 0.932], [4.91, 2.83, 5.799], [3.231, 5.23, 7.958], [11.298, 7.863, 10.398], [13.217, 0.503, 13.892], [11.747, 11.532, 9.04], [3.087, 8.926, 7.506], [10.125, 8.185, 6.643], [7.164, 2.166, 9.155], [13.752, 6.716, 7.744], [13.682, 3.467, 1.933], [13.818, 0.583, 3.449], [12.381, 4.278, 12.525], [4.356, 11.669, 10.243], [6.877, 8.027, 11.772], [7.949, 13.022, 12.122], [1.865, 2.451, 12.439], [0.699, 13.451, 10.48], [12.904, 11.382, 1.453], [6.254, 8.881, 5.892], [2.402, 9.776, 3.28], [1.824, 6.144, 4.484], [3.516, 12.106, 6.296], [10.043, 4.882, 8.895], [10.494, 1.475, 10.704], [0.251, 2.974, 8.766], [11.085, 10.881, 12.115], [2.499, 12.551, 13.619], [12.54, 8.032, 4.154], [10.605, 7.849, 0.306], [4.756, 4.929, 11.243], [8.916, 13.498, 7.97], [3.574, 8.144, 13.371], [7.64, 10.152, 9.259], [3.248, 5.068, 0.664], [3.308, 1.506, 1.786], [1.01, 9.585, 10.678], [6.603, 11.754, 3.65], [5.174, 6.808, 3.243], [7.979, 5.17, 5.264], [1.079, 5.92, 11.235], [9.805, 0.222, 4.217], [9.328, 1.696, 0.456], [3.773, 1.559, 9.193]]}}, "structure_relaxed_by_dft": {"cubic_cell_side_angstrom": 14.15, "positions_angstrom": {"Ge": [[11.201, 12.93, 7.276], [5.898, 8.703, 13.898], [1.1, 4.715, 6.785], [5.014, 7.499, 10.393], [6.962, 12.508, 1.328], [12.8, 5.647, 9.968]], "In": [[11.426, 3.386, 0.685], [13.53, 5.764, 3.259], [8.705, 8.373, 3.989], [2.461, 3.945, 10.223], [3.075, 10.512, 12.197], [7.159, 4.66, 10.051], [2.793, 7.429, 1.991], [1.943, 7.396, 9.233], [12.365, 9.085, 8.303], [12.629, 8.976, 1.72], [10.381, 5.628, 6.554], [3.363, 14.096, 11.386], [5.817, 0.78, 0.931], [1.08, 8.59, 5.369], [12.12, 1.567, 5.133], [4.646, 10.348, 4.533], [9.106, 7.914, 9.178], [0.766, 4.537, 13.988], [8.069, 1.771, 11.897], [9.387, 11.994, 10.28]], "Sb": [[6.141, 0.427, 4.709], [6.08, 4.821, 13.776], [10.427, 13.547, 13.406], [13.626, 1.83, 11.588], [6.844, 3.262, 1.966], [10.836, 12.042, 4.807], [7.726, 11.045, 6.748], [9.772, 2.198, 8.462], [0.005, 12.509, 12.863], [3.377, 13.974, 3.935], [9.189, 9.925, 13.802], [2.484, 2.157, 5.365], [9.134, 3.608, 3.708], [1.694, 0.963, 7.942], [2.009, 11.148, 8.648], [4.252, 3.911, 3.132], [9.596, 12.025, 1.559], [5.798, 13.204, 7.275], [7.064, 6.992, 1.423], [13.654, 12.127, 4.015]], "Se": [[5.388, 1.571, 12.61], [12.528, 0.695, 7.577], [12.307, 4.23, 5.4], [10.262, 5.267, 2.081], [5.423, 11.007, 0.269], [13.986, 10.505, 6.75], [8.374, 4.482, 12.405], [6.742, 6.767, 8.604], [0.292, 7.187, 0.956], [5.013, 2.834, 5.708], [3.216, 5.284, 7.991], [11.484, 7.878, 10.534], [13.369, 0.58, 13.992], [11.826, 11.624, 9.162], [3.063, 8.997, 7.501], [10.272, 8.307, 6.793], [7.229, 2.197, 9.21], [13.842, 6.764, 7.74], [13.79, 3.408, 2.039], [14.103, 0.5, 3.77], [12.583, 4.31, 12.673], [4.35, 11.771, 10.296], [6.941, 8.15, 11.826], [8.017, 13.204, 12.222], [1.902, 2.499, 12.468], [0.691, 13.6, 10.547], [12.952, 11.534, 1.487], [6.358, 8.969, 5.945], [2.396, 9.815, 3.294], [1.781, 6.148, 4.515], [3.622, 12.141, 6.291], [10.037, 4.928, 9.036], [10.572, 1.566, 10.826], [0.26, 3.0, 8.834], [10.956, 10.838, 12.192], [2.481, 12.672, 13.675], [12.617, 8.095, 4.202], [10.608, 7.971, 0.464], [4.749, 5.105, 11.208], [9.011, 13.63, 8.081], [3.565, 8.232, 13.42], [7.674, 10.227, 9.303], [3.22, 5.078, 0.686], [3.42, 1.58, 1.877], [0.992, 9.702, 10.667], [6.656, 11.875, 3.67], [5.187, 7.012, 3.181], [8.14, 5.481, 5.186], [1.006, 6.061, 11.284], [9.982, 0.29, 4.332], [9.458, 1.652, 0.453], [3.797, 1.613, 9.287]]}}, "run_times": ["melt and quench on a learned NEP in LAMMPS, and an anneal on PET-MAD-S 1.6, 6 runs (98 to 102 atoms): 743 to 988 s each on 4 vCPUs (Intel Xeon).", "r²SCAN+rVV10 relaxation in VASP, 5 runs (98 to 102 atoms): 397 to 2,450 s each on 16 vCPUs (AMD EPYC, Intel Xeon).", "r²SCAN response to a field in VASP, 4 runs (98 to 102 atoms): 962 to 3,981 s each on 16 vCPUs (AMD EPYC, Intel Xeon).", "r²SCAN+rVV10 force constants in VASP, 4 runs (98 to 102 atoms): 491 to 713 s each on 16 vCPUs (AMD EPYC, Intel Xeon).", "r²SCAN+rVV10 elastic constants in VASP, 5 runs (98 to 102 atoms): 1,035 to 1,447 s each on 16 vCPUs (AMD EPYC, Intel Xeon).", "HSE06 levels in VASP, 4 runs (98 to 102 atoms): 210 to 265 s each on 16 vCPUs (AMD EPYC).", "r²SCAN optical spectrum in VASP, 4 runs (98 to 102 atoms): 496 to 559 s each on 16 vCPUs (AMD EPYC)."]}